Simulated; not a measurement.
{"formula": "Na2TlCl5", "space_group": "Cmcm", "property": "effective masses", "method": {"name": "r²SCAN+rVV10 without spin–orbit coupling or phonons, as the bare bands' conductivity masses, averaged over each edge's carriers at 300 K", "program": "The DFT code and BoltzTraP2 26.3.1", "known_error": "In our tests against HSE06 with spin–orbit coupling, r²SCAN's mean masses were 8% off for the electrons of 12 semiconductors and 13% off for the holes of nine, which were mostly too light."}, "notes": ["A carrier's mass is the harmonic mean over directions.", "The distance to the next band is the least at one k-point, among the states within 0.1 eV of the edge.", "Values are capped at 50 mₑ. A heavier mass is only rough, and the interpolation's noise can make it far too light.", "Coordinates of k are in the reciprocal axes of the conventional cell.", "The remaining notes are on the crystal's structure and ground state.", "The gap of a halide in r²SCAN+rVV10 is typically 25 to 35% too narrow, by our tests."], "structure": {"cell": {"a": 5.442, "b": 13.176, "c": 12.792}, "sites": [["Na", "8f", 0, 0.1566, 0.0707], ["Tl", "4c", 0, 0.8127, 0.25], ["Cl", "4c", 0, 0.2798, 0.25], ["Cl", "8f", 0, 0.0516, 0.6125], ["Cl", "8f", 0, 0.3173, 0.5976]], "relaxed_in": "r²SCAN+rVV10", "starting_structure": "a calculated one from the Alexandria database"}, "values": {"electron_mass_mₑ": 0.69, "electron_masses_by_direction_mₑ": {"along c": 0.47, "along a": 0.69, "along b": 1.3}, "electron_density_of_states_mass_mₑ": 0.69, "effective_density_of_conduction_states_at_300_K_per_cm3": 1.4e+19, "conduction_bottom_at": "Γ", "distance_to_the_next_conduction_band_eV": 0.42, "hole_mass_mₑ": 1.1, "hole_masses_by_direction_mₑ": {"along c": 0.4, "along b": 11, "along a": "over 50"}, "hole_density_of_states_mass_mₑ": 4.3, "effective_density_of_valence_states_at_300_K_per_cm3": 2.3e+20, "valence_top_at": "zone-boundary point k = (0, 1, 0)", "distance_to_the_next_valence_band_eV": 0.33}, "ground_state": {"method": "r²SCAN+rVV10", "program": "dft", "energy_above_hull_meV_per_atom": 42, "magnetic_order": "none"}, "notes_on_the_results": {"notes": ["Holes, whose edge lies at the zone-boundary point k = (0, 1, 0): 0.40 mₑ along c, 10.9 along b and 64 along a, with a harmonic mean of 1.15. Their density-of-states mass, with all bands and valleys, is 4.34 mₑ. At the edge's own wavevector, the next band lies 0.56 eV lower. Among the states within 0.1 eV of the edge, that vertical distance falls to about 0.33 eV."]}, "run_times": {"this_property": ["r²SCAN+rVV10 single point with band energies, 6 runs (16 atoms, 24 k-points): from 8 s (bands at 34 k-points) to 25 s (bands at 251 k-points) on 16 vCPUs, summing to 88 s.", "BoltzTraP2, band interpolation and Boltzmann transport (16 atoms, 6 bands, 585 irreducible k-points): 21 s on 4 vCPUs (AMD EPYC).", "Together these used 25 vCPU-minutes."]}}